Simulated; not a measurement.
{"formula": "Sr4Hf3O10", "space_group": "I4/mmm", "property": "shifts of the vibrations at Γ with pressure", "method": {"name": "harmonic modes at Γ, from force constants by perturbation theory in r²SCAN, in cells with 2% less and more volume, with the shape and atoms relaxed", "program": "The DFT code, with our own scripts for the modes and their slopes", "known_error": "In our tests on 14 insulators without moments, half of 62 measured slopes, all under 10 cm⁻¹ per GPa, were met within 0.4, and nine in ten within 1.1."}, "notes": ["A Grüneisen parameter is −d ln ν/d ln V, and a slope is that times the frequency over the bulk modulus, both at zero pressure and 0 K.", "Under 50 cm⁻¹ neither a Grüneisen parameter nor a slope counts as a value, since a small error in the forces can change them much.", "In our tests, two codes' Grüneisen parameters differed by up to 0.15 for lines above 170 cm⁻¹, and mostly by up to 0.4 for those from 90 to 150, and none under 90 was compared. For a line near 90 cm⁻¹ that pressure softens fast, they were −5.9 and −4.4.", "Polar modes are taken at their transverse frequencies.", "Wavevectors q are in the reciprocal axes of the conventional cell.", "The values leave out spin–orbit coupling.", "The remaining notes are on the crystal's structure and ground state.", "The gap in r²SCAN is typically 20 to 30% too narrow, by our tests."], "caution": "Some of these results are doubtful; see the notes after them.", "values": {"highest_mode_slope_cm-1_per_GPa": 7.3, "highest_mode_gruneisen_parameter": 1.44, "least_gruneisen_parameter_of_modes_from_50_cm-1": -1.76, "modes": [{"frequency_cm-1": 29, "symmetry": "Eu", "allowed_in": "infrared", "gruneisen_parameter": null, "slope_cm-1_per_GPa": null, "kinetic_energy_and_motion": "Sr 72%, O 23%"}, {"frequency_cm-1": 45, "symmetry": "Eg", "allowed_in": "Raman", "gruneisen_parameter": null, "slope_cm-1_per_GPa": null, "kinetic_energy_and_motion": "Sr 77%, Hf 20%"}, {"frequency_cm-1": 54, "symmetry": "Eu", "allowed_in": "infrared", "gruneisen_parameter": 3.3, "slope_cm-1_per_GPa": 1.1, "kinetic_energy_and_motion": "Sr 49%, Hf 28%, O 23%"}, {"frequency_cm-1": 58, "symmetry": "Eg", "allowed_in": "Raman", "gruneisen_parameter": 4.8, "slope_cm-1_per_GPa": 1.8, "kinetic_energy_and_motion": "Sr 67%, Hf 20%"}, {"frequency_cm-1": 83, "symmetry": "Eu", "allowed_in": "infrared", "gruneisen_parameter": 2.0, "slope_cm-1_per_GPa": 1.1, "kinetic_energy_and_motion": "Hf 42%, O 39%, Sr 19%"}, {"frequency_cm-1": 86, "symmetry": "Eg", "allowed_in": "Raman", "gruneisen_parameter": 5.5, "slope_cm-1_per_GPa": 3.1, "kinetic_energy_and_motion": "Sr 37%, O 33%, Hf 30%"}, {"frequency_cm-1": 102, "symmetry": "A2u", "allowed_in": "infrared", "gruneisen_parameter": 4.2, "slope_cm-1_per_GPa": 2.8, "kinetic_energy_and_motion": "Sr 70%, O 16%"}, {"frequency_cm-1": 122, "symmetry": "A1g", "allowed_in": "Raman", "gruneisen_parameter": 2.0, "slope_cm-1_per_GPa": 1.6, "kinetic_energy_and_motion": "Hf 63%, Sr 22%, O 15%"}, {"frequency_cm-1": 138, "symmetry": "A2u", "allowed_in": "infrared", "gruneisen_parameter": 1.9, "slope_cm-1_per_GPa": 1.7, "kinetic_energy_and_motion": "Sr 44%, Hf 40%, O 16%"}, {"frequency_cm-1": 145, "symmetry": "A1g", "allowed_in": "Raman", "gruneisen_parameter": 1.9, "slope_cm-1_per_GPa": 1.8, "kinetic_energy_and_motion": "Sr 77%, Hf 21%"}, {"frequency_cm-1": 150, "symmetry": "Eu", "allowed_in": "infrared", "gruneisen_parameter": -0.5, "slope_cm-1_per_GPa": -0.5, "kinetic_energy_and_motion": "O 77%"}, {"frequency_cm-1": 175, "symmetry": "Eu", "allowed_in": "infrared", "gruneisen_parameter": -0.76, "slope_cm-1_per_GPa": -0.9, "kinetic_energy_and_motion": "O 76%, Hf 20%"}, {"frequency_cm-1": 176, "symmetry": "B2u", "allowed_in": "neither Raman nor infrared", "gruneisen_parameter": -1.76, "slope_cm-1_per_GPa": -2.0, "kinetic_energy_and_motion": "O 100%"}, {"frequency_cm-1": 183, "symmetry": "A2u", "allowed_in": "infrared", "gruneisen_parameter": 2.14, "slope_cm-1_per_GPa": 2.6, "kinetic_energy_and_motion": "Sr 45%, Hf 45%"}, {"frequency_cm-1": 188, "symmetry": "Eg", "allowed_in": "Raman", "gruneisen_parameter": -0.21, "slope_cm-1_per_GPa": -0.3, "kinetic_energy_and_motion": "O 91%"}, {"frequency_cm-1": 190, "symmetry": "A1g", "allowed_in": "Raman", "gruneisen_parameter": 2.14, "slope_cm-1_per_GPa": 2.6, "kinetic_energy_and_motion": "Sr 98%"}, {"frequency_cm-1": 195, "symmetry": "Eu", "allowed_in": "infrared", "gruneisen_parameter": 0.01, "slope_cm-1_per_GPa": 0.0, "kinetic_energy_and_motion": "O 71%, Hf 26%"}, {"frequency_cm-1": 207, "symmetry": "Eg", "allowed_in": "Raman", "gruneisen_parameter": 0.09, "slope_cm-1_per_GPa": 0.1, "kinetic_energy_and_motion": "O 66%, Hf 21%"}, {"frequency_cm-1": 211, "symmetry": "Eu", "allowed_in": "infrared", "gruneisen_parameter": 0.08, "slope_cm-1_per_GPa": 0.1, "kinetic_energy_and_motion": "O 80%"}, {"frequency_cm-1": 212, "symmetry": "B1g", "allowed_in": "Raman", "gruneisen_parameter": -0.5, "slope_cm-1_per_GPa": -0.7, "kinetic_energy_and_motion": "O 100%"}, {"frequency_cm-1": 217, "symmetry": "B2u", "allowed_in": "neither Raman nor infrared", "gruneisen_parameter": -0.48, "slope_cm-1_per_GPa": -0.7, "kinetic_energy_and_motion": "O 100%"}, {"frequency_cm-1": 238, "symmetry": "A2u", "allowed_in": "infrared", "gruneisen_parameter": -0.09, "slope_cm-1_per_GPa": -0.1, "kinetic_energy_and_motion": "O 65%, Hf 32%"}, {"frequency_cm-1": 248, "symmetry": "Eg", "allowed_in": "Raman", "gruneisen_parameter": 0.01, "slope_cm-1_per_GPa": 0.0, "kinetic_energy_and_motion": "O 96%"}, {"frequency_cm-1": 392, "symmetry": "A1g", "allowed_in": "Raman", "gruneisen_parameter": 0.21, "slope_cm-1_per_GPa": 0.6, "kinetic_energy_and_motion": "O 88%"}, {"frequency_cm-1": 393, "symmetry": "A2u", "allowed_in": "infrared", "gruneisen_parameter": 0.0, "slope_cm-1_per_GPa": 0.0, "kinetic_energy_and_motion": "O 83%, Hf 17%"}, {"frequency_cm-1": 537, "symmetry": "A2u", "allowed_in": "infrared", "gruneisen_parameter": 1.95, "slope_cm-1_per_GPa": 6.8, "kinetic_energy_and_motion": "O 98%; stretches Hf–O"}, {"frequency_cm-1": 590, "symmetry": "Eu", "allowed_in": "infrared", "gruneisen_parameter": 2.24, "slope_cm-1_per_GPa": 8.6, "kinetic_energy_and_motion": "O 98%; stretches Hf–O"}, {"frequency_cm-1": 593, "symmetry": "Eg", "allowed_in": "Raman", "gruneisen_parameter": 2.16, "slope_cm-1_per_GPa": 8.4, "kinetic_energy_and_motion": "O 98%; stretches Hf–O"}, {"frequency_cm-1": 596, "symmetry": "Eu", "allowed_in": "infrared", "gruneisen_parameter": 2.15, "slope_cm-1_per_GPa": 8.4, "kinetic_energy_and_motion": "O 98%; stretches Hf–O"}, {"frequency_cm-1": 612, "symmetry": "A1g", "allowed_in": "Raman", "gruneisen_parameter": 1.34, "slope_cm-1_per_GPa": 5.3, "kinetic_energy_and_motion": "O 95%; stretches Hf–O"}, {"frequency_cm-1": 729, "symmetry": "A2u", "allowed_in": "infrared", "gruneisen_parameter": 1.46, "slope_cm-1_per_GPa": 7.0, "kinetic_energy_and_motion": "O 96%; stretches Hf–O"}, {"frequency_cm-1": 776, "symmetry": "A1g", "allowed_in": "Raman", "gruneisen_parameter": 1.44, "slope_cm-1_per_GPa": 7.3, "kinetic_energy_and_motion": "O 98%; stretches Hf–O"}], "bulk_modulus_GPa": 153, "percent_change_of_axes_for_1_percent_of_volume": {"a": 0.32, "c": 0.35}}, "structure": {"cell": {"a": 4.112, "c": 29.121}, "sites": [["Sr", "4e", 0, 0, 0.2957], ["Sr", "4e", 0, 0, 0.4303], ["Hf", "2a", 0, 0, 0], ["Hf", "4e", 0, 0, 0.1424], ["O", "4c", 0, 0.5, 0], ["O", "4e", 0, 0, 0.0708], ["O", "4e", 0, 0, 0.2132], ["O", "8g", 0, 0.5, 0.1409]], "relaxed_in": "r²SCAN", "starting_structure": "a calculated one from the Materials Cloud three-dimensional crystals database, as copied in the data set Massive Atomic Diversity"}, "ground_state": {"method": "r²SCAN", "program": "dft", "energy_above_hull_meV_per_atom": 30, "magnetic_order": "none"}, "notes_on_the_results": {"notes": ["The line at 29 cm⁻¹ would turn imaginary within the range of volume, so its slope holds only close to the relaxed crystal.", "Its harmonic spectrum, by frozen waves, has a mode of 167i cm⁻¹ at q = (1/2, 1/2, 1/2), so the crystal may distort at 0 K, and all of this is for the undistorted structure.", "The remaining notes are on the crystal's structure and ground state.", "Another structure of this formula, one from the Materials Project in space group Cmce, lies 20 meV per atom below the crystal."]}, "run_times": {"this_property": ["r²SCAN relaxation in a fixed cell, 5 runs (17 atoms, 243 k-points): from 9 s (2 steps) to 28 s (5 steps) on 16 vCPUs (AMD EPYC), summing to 82 s.", "r²SCAN DFPT Γ-point phonons with their ground state, 3 runs (17 atoms, 49 k-points): 31 to 37 s each on 16 vCPUs (AMD EPYC), summing to 1.7 min.", "Together these used 49 vCPU-minutes."]}}